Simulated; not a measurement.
{"formula": "C8H7KS2", "space_group": "P2_1/c", "property": "one free layer's structure and bands, and the energy to peel it off the crystal", "method": {"name": "r²SCAN+rVV10, with HSE06 for the gap that is marked so", "program": "dft", "known_error": "In our tests its exfoliation energies lay within the wide scatter of measurements for three crystals and 35% under the one measurement for a fourth, the gaps of 11 monolayers were on average a fifth narrower than tunnelling spectra give on a substrate (which itself narrows them), and the ionisation energies of three dichalcogenides were within 0.15 eV of the usual values on a substrate, so that with the narrow gaps their affinities came out 0.4 to 0.6 eV too large, while wide-gap BN's ionisation energy was 1.5 eV too small. Those tests were all without HSE06."}, "notes": ["X lies along the layer's a, and Y along its b.", "The layer's values leave out spin–orbit coupling.", "The shortest contact between the crystal's layers is H–H.", "The layer was relaxed with about 14 Å of vacuum between its images, keeping its symmetry, and wasn't tested for distortions or unstable vibrations. Its cell is converged to about 0.3% by its stress, with any steps made between relaxations in fixed cells.", "The space group and the ground state are the bulk crystal's, as are the sizes of the errors in the later notes, though their warnings about the method hold for the layer too.", "The remaining notes are on the crystal's structure and ground state.", "The gap in r²SCAN+rVV10 is typically 20 to 30% too narrow, by our tests."], "caution": "Some of these results are doubtful; see the notes after them.", "values": {"exfoliation_energy_meV_per_Å2": 13.0, "exfoliation_energy_meV_per_atom": 15, "layer_band_gap_eV": 2.01, "layer_gap_is_direct": null, "layer_least_direct_gap_eV": 2.03, "layer_least_direct_gap_at": "a point 0.5 of the way from Γ to X", "layer_band_gap_hse06_eV": 2.81, "layer_ionisation_energy_eV": 4.96, "layer_electron_affinity_eV": 2.96, "layer_magnetic_order": "none", "layer_thickness_between_outermost_nuclei_Å": 11.41, "layer_strain_when_freed_percent": {"least": -0.1, "greatest": 0.9}, "layer_spacing_in_the_crystal_Å": 11.12, "shortest_contact_between_layers_Å": 2.44}, "structure": {"free_layer": {"layer_group_in_its_standard_setting": "p2_1/b11", "cell": {"a": 6.53, "b": 12.487, "gamma": 90.0}, "columns": ["element", "x", "y", "height_Å"], "atoms": [["K", 0.1827, 0.393, -0.543], ["K", 0.3173, 0.893, -0.543], ["K", 0.6827, 0.107, 0.543], ["K", 0.8173, 0.607, 0.543], ["C", 0.5374, 0.7578, -4.713], ["C", 0.9626, 0.2578, -4.713], ["C", 0.2377, 0.3957, -4.302], ["C", 0.2623, 0.8957, -4.302], ["C", 0.1571, 0.2938, -4.059], ["C", 0.3429, 0.7938, -4.059], ["C", 0.0867, 0.931, -3.66], ["C", 0.4133, 0.431, -3.66], ["C", 0.236, 0.727, -3.182], ["C", 0.264, 0.227, -3.182], ["C", 0.5123, 0.3666, -2.711], ["C", 0.9877, 0.8666, -2.711], ["C", 0.0628, 0.7627, -2.516], ["C", 0.4372, 0.2627, -2.516], ["C", 0.6783, 0.4105, -1.862], ["C", 0.8217, 0.9105, -1.862], ["C", 0.1783, 0.0895, 1.862], ["C", 0.3217, 0.5895, 1.862], ["C", 0.5628, 0.7373, 2.516], ["C", 0.9372, 0.2373, 2.516], ["C", 0.0123, 0.1334, 2.711], ["C", 0.4877, 0.6334, 2.711], ["C", 0.736, 0.773, 3.182], ["C", 0.764, 0.273, 3.182], ["C", 0.5867, 0.569, 3.66], ["C", 0.9133, 0.069, 3.66], ["C", 0.6571, 0.2062, 4.059], ["C", 0.8429, 0.7062, 4.059], ["C", 0.7377, 0.1043, 4.302], ["C", 0.7623, 0.6043, 4.302], ["C", 0.0374, 0.7422, 4.713], ["C", 0.4626, 0.2422, 4.713], ["H", 0.507, 0.7244, -5.704], ["H", 0.993, 0.2244, -5.704], ["H", 0.1575, 0.4493, -4.976], ["H", 0.3425, 0.9493, -4.976], ["H", 0.6426, 0.8249, -4.838], ["H", 0.8574, 0.325, -4.838], ["H", 0.6142, 0.6961, -4.124], ["H", 0.8858, 0.1961, -4.124], ["H", 0.0268, 0.0104, -3.847], ["H", 0.4732, 0.5104, -3.847], ["H", 0.2087, 0.1465, -2.987], ["H", 0.2913, 0.6465, -2.987], ["H", 0.5136, 0.2103, -1.816], ["H", 0.9864, 0.7103, -1.816], ["H", 0.0136, 0.2897, 1.816], ["H", 0.4864, 0.7897, 1.816], ["H", 0.7087, 0.3535, 2.987], ["H", 0.7913, 0.8535, 2.987], ["H", 0.5268, 0.4896, 3.847], ["H", 0.9732, 0.9896, 3.847], ["H", 0.1142, 0.8039, 4.124], ["H", 0.3858, 0.3039, 4.124], ["H", 0.1426, 0.6751, 4.838], ["H", 0.3574, 0.175, 4.838], ["H", 0.6575, 0.0507, 4.976], ["H", 0.8425, 0.5507, 4.976], ["H", 0.007, 0.7756, 5.704], ["H", 0.493, 0.2756, 5.704], ["S", 0.6684, 0.0072, -2.473], ["S", 0.8316, 0.5072, -2.473], ["S", 0.695, 0.3635, -0.257], ["S", 0.805, 0.8635, -0.257], ["S", 0.195, 0.1365, 0.257], ["S", 0.305, 0.6365, 0.257], ["S", 0.1684, 0.4928, 2.473], ["S", 0.3316, 0.9928, 2.473]], "relaxed_in": "r²SCAN+rVV10"}, "bulk_crystal": {"cell": {"a": 11.202, "b": 6.47, "c": 12.502, "beta": 97.04}, "sites": [["K", "4e", 0.0411, 0.1868, 0.3978], ["C", "4e", 0.1712, 0.6809, 0.4263], ["C", "4e", 0.2244, 0.0747, 0.7883], ["C", "4e", 0.2476, 0.513, 0.3913], ["C", "4e", 0.2883, 0.2446, 0.7591], ["C", "4e", 0.3421, 0.0711, 0.962], ["C", "4e", 0.3789, 0.1666, 0.3314], ["C", "4e", 0.4057, 0.2411, 0.9326], ["C", "4e", 0.4455, -0.0208, 0.302], ["H", "4e", 0.1548, 0.491, 0.2308], ["H", "4e", 0.268, 0.1916, 0.1786], ["H", "4e", 0.3633, 0.0016, 0.0409], ["H", "4e", 0.4064, 0.6604, 0.8332], ["H", "4e", 0.4414, -0.039, 0.215], ["H", "4e", 0.478, 0.1957, 0.4888], ["H", "4e", 0.4602, 0.4863, 0.1635], ["S", "4e", 0.0252, 0.6937, 0.3665], ["S", "4e", 0.2276, 0.6565, 0.0251]], "relaxed_in": "r²SCAN+rVV10", "starting_structure": "a measured one from the Crystallography Open Database"}}, "ground_state": {"method": "r²SCAN+rVV10", "program": "dft", "energy_above_hull_meV_per_atom": 136, "magnetic_order": "none"}, "notes_on_the_results": {"notes": ["The layer changes its shape when it's freed, with atoms moving by up to 1.0 Å.", "The layer's gap comes out indirect, with its valence top at Γ and its conduction bottom at a point 0.8 of the way from Γ to X, but by under 0.1 eV, too little for the method to settle.", "In HSE06, by the DFT code, at the same positions and without spin–orbit coupling, the layer's gap is 2.81 eV, direct or nearly so. The crystal's gap in HSE06 is 2.74 eV."]}, "run_times": {"this_property": ["r²SCAN+rVV10 single point, 5 runs (72 atoms): from 13 s (24 k-points) to 25 s (8 k-points, cell with vacuum) on 16 vCPUs (AMD EPYC), summing to 94 s.", "r²SCAN+rVV10 relaxation in a fixed cell, 4 runs (72 atoms, 8 k-points, cell with vacuum): from 37 s (7 steps) to 1.7 min (14 steps) on 16 vCPUs (AMD EPYC), summing to 5.2 min.", "r²SCAN+rVV10 single point with band energies, 2 runs (72 atoms, 8 k-points, cell with vacuum): 56 s (bands at 28 k-points) and 60 s (bands at 37 k-points) on 16 vCPUs (AMD EPYC).", "HSE06 single point with band energies, 2 runs (72 atoms): 34 s (12 k-points, bands at 2 k-points) and 64 s (4 k-points, bands at 3 k-points, cell with vacuum) on 32 vCPUs (AMD EPYC).", "Together these used 3.2 vCPU-hours."]}}